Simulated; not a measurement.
{"formula": "HfTiMo4", "space_group": "F-43m", "property": "relaxed structure and formation energy", "method": {"name": "r²SCAN", "program": "dft", "known_error": "On alloys and other crystals with few anions or none in our tests, it missed measured formation enthalpies by 0.05 eV per atom and volumes by 1.5% on average. Its competing phases and elements may have used any of our builds. Put on one zero, their energies agreed within 0.13 meV per atom in nine of ten, but about one magnetic run in fifty ended in another state."}, "notes": ["A learned potential took the relaxation's first steps, and DFT finished it. No distortion of lower symmetry was looked for, except any that an order of spins or orbitals brings, so the crystal may be unstable against one.", "The values with spin–orbit coupling rest on a further run, with no atom moved. All the others leave it out.", "The hull is built from a list of measured and predicted phases of these elements, in the same method. Most of those were relaxed by a learned potential and then loosely by DFT, which in a few left the potential's cell as it was.", "In our tests the cohesive energies of 22 transition metals missed by 0.4 eV per atom on average, and a compound carries its elements' errors in proportion.", "The states at the Fermi level are averaged over about 0.1 eV.", "The formation energy is relative to hcp Hf, ω-Ti (lower in r²SCAN than its usual form) and bcc Mo.", "Our list of phases has no other structure of this formula, so none was compared.", "The relaxed crystal is itself among the listed phases, one from the Materials Project."], "values": {"formation_energy_eV_per_atom": -0.076, "energy_above_hull_meV_per_atom": 80, "cohesive_energy_eV_per_atom": 5.67, "band_gap_eV": 0.0, "states_at_fermi_level_per_eV_per_atom": 0.5, "unenhanced_sommerfeld_coefficient_mJ_per_K2_per_mol_of_atoms": 1.17, "density_g_per_cm3": 9.71, "volume_Å3_per_atom": 17.38, "magnetic_order": "none", "formation_energy_with_spin_orbit_eV_per_atom": -0.077, "band_gap_with_spin_orbit_eV": 0.0, "states_at_fermi_level_with_spin_orbit_per_eV_per_atom": 0.5, "dimensions_of_bonding": 3, "is_polar": false, "nearest_neighbours_Å": {"Mo–Mo": 2.64, "Hf–Mo": 3.1, "Ti–Mo": 3.1}, "neighbours": {"Hf": "12 Mo at 3.10 Å and 4 Ti at 3.24 Å", "Ti": "12 Mo at 3.10 Å and 4 Hf at 3.24 Å", "Mo": "6 Mo at 2.64 Å, 3 Ti at 3.10 Å and 3 Hf at 3.10 Å [icosahedron]"}, "lowest_mixture_of_other_formulas": [{"formula": "HfMo2", "space_group": "Fd-3m", "share_of_atoms": 0.5, "formation_energy_eV_per_atom": -0.166, "structure_is_from": "the Materials Project"}, {"formula": "TiMo2", "space_group": "I4/mmm", "share_of_atoms": 0.5, "formation_energy_eV_per_atom": -0.147, "structure_is_from": "OQMD"}], "energy_above_that_mixture_meV_per_atom": 80}, "structure": {"cell": {"a": 7.472}, "sites": [["Hf", "4a", 0, 0, 0], ["Ti", "4c", 0.25, 0.25, 0.25], ["Mo", "16e", 0.6249, 0.6249, 0.6249]], "relaxed_in": "r²SCAN", "before_relaxation": {"source": "a calculated one from the Alexandria database", "space_group": "F-43m", "cell": {"a": 7.499}, "sites": [["Hf", "4a", 0, 0, 0], ["Ti", "4c", 0.25, 0.25, 0.25], ["Mo", "16e", 0.6249, 0.6249, 0.6249]]}}, "notes_on_the_results": {"notes": ["No lower state came from starting with parallel or opposed spins."]}, "run_times": {"relaxation_and_ground_state": ["The learned potential PET-MAD, first guess at the structure, which DFT may not use (6 atoms): 16 s on 4 vCPUs (AMD EPYC).", "r²SCAN single point, 10 runs: from 5 s (6 atoms, 7×7×7 k-mesh, light settings) to 62 s (12 atoms, 256 k-points, spin-polarised, light settings) on 4 vCPUs (Intel Xeon), summing to 3.4 min.", "r²SCAN relaxation (6 atoms, 7×7×7 k-mesh, 4 steps): 8 s on 4 vCPUs (Intel Xeon).", "r²SCAN single point with band energies (6 atoms, 432 k-points, bands at 83 k-points): 18 s on 4 vCPUs (Intel Xeon).", "r²SCAN single point with density of states (6 atoms, 6×6×6 k-mesh, 12×12×12 k-mesh for the density of states): 14 s on 4 vCPUs (Intel Xeon).", "r²SCAN+SOC single point with density of states (6 atoms, 6×6×6 k-mesh, 12×12×12 k-mesh for the density of states): 20 s on 16 vCPUs (Intel Xeon).", "Together these used 23 vCPU-minutes."]}}